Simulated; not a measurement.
{"formula": "RbI", "space_group": "Pm-3m", "property": "band gap under pressure", "method": {"name": "r²SCAN+rVV10, from cells of slightly less and more volume with the shape and atoms relaxed, at 0 K", "program": "dft", "known_error": "In our tests of r²SCAN on nine mostly stiff crystals without moments, the gap's dE/d ln V was on average 1.0 eV from the measured one and its dE/dP 7 meV per GPa, though a soft crystal's error per GPa can be many times that."}, "notes": ["The slopes leave out spin–orbit coupling, which can change them.", "The remaining notes are on the crystal's structure and ground state.", "The gap of a halide in r²SCAN+rVV10 is typically 25 to 35% too narrow, by our tests."], "structure": {"cell": {"a": 4.368}, "sites": [["Rb", "1a", 0, 0, 0], ["I", "1b", 0.5, 0.5, 0.5]], "relaxed_in": "r²SCAN+rVV10", "starting_structure": "a calculated one from the Materials Project"}, "values": {"gap_slope_with_pressure_meV_per_GPa": 213, "gap_slope_with_log_volume_eV": -3.33, "least_direct_gap_slope_with_log_volume_eV": -3.57, "hydrostatic_bulk_modulus_GPa": 15.6}, "measured": ["The measured bulk modulus is 13.7 GPa, extrapolated to zero pressure, where this structure is unstable, at 300 K, by x-ray diffraction under compression, on a polycrystal (Farla et al., Journal of Applied Physics, 2025).", "A bulk modulus that is fitted to volumes under pressure depends on how fast the fit lets it rise with pressure, and can be off by several per cent. At room temperature it also tends to lie below its value at 0 K.", "Measured: bulk modulus 10.1 GPa (CsCl structure, high-pressure phase, equation-of-state fit extrapolated to zero pressure, high-pressure X-ray diffraction).", "Measured on RbI (NaCl structure, Fm-3m): pressure slope of the gap 197 meV/GPa (from shift of lowest exciton absorption peak, up to 3 kbar, UV absorption under pressure).", "Measured on RbI (NaCl structure, Fm-3m): pressure slope of the gap 197 meV/GPa (from exciton energy shift)."], "ground_state": {"method": "r²SCAN+rVV10", "program": "dft", "energy_above_hull_meV_per_atom": 0, "band_gap_eV": 4.19, "band_gap_with_spin_orbit_eV": 4.12, "magnetic_order": "none"}, "notes_on_the_results": {"notes": ["With 2% less and more volume (steps of 0.02 in ln V), and the shape and atoms relaxed, the pressure changes by +0.33 and −0.30 GPa, which is a bulk modulus of 15.6 GPa.", "The r²SCAN+rVV10 gap changes by +68 meV when squeezed and by −65 meV when stretched, so dE/d ln V is −3.33 eV and dE/dP is 213.4 meV per GPa.", "The least direct gap changes by +73 meV when squeezed and by −70 meV when stretched, so its dE/d ln V is −3.57 eV and its dE/dP is 229.4 meV per GPa."]}, "run_times": {"this_property": ["r²SCAN+rVV10 relaxation in a fixed cell, 3 runs (2 atoms, 500 k-points, 1 step): 5 to 7 s each on 4 vCPUs (AMD EPYC), summing to 18 s.", "r²SCAN+rVV10 single point with band energies, 3 runs (2 atoms, 108 k-points, bands at 19 k-points): 4 s each on 4 vCPUs (AMD EPYC), summing to 12 s.", "Together these used 2.0 vCPU-minutes."]}}